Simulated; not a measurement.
{"formula": "Ba2SiSe4", "space_group": "P2_1/m", "property": "point defect", "of": {"defect": "P on Si's site"}, "method": {"name": "DD-RSH-CAM supercell at one k-point, with the atoms held where r²SCAN+rVV10 left them after a search in PBEsol, and corrected for its size", "program": "VASP 6.6.1, with our DFT code for the band gap and the permittivities, and pydefect 0.10.1 for the correction", "known_error": "Seventeen donors' levels were 0.19 eV from measured ones on average, but the six deeper than 0.1 eV were 0.4 off and the worst 1.7."}, "notes": ["Charges from +1 to −3 were calculated, in a supercell of 56 atoms whose images lie 11.8 Å apart. There, at one mean-value k-point, away from Γ, VASP relaxed 19 defect structures with PBEsol, and then, with r²SCAN+rVV10, the best at each charge that the defect held. A relaxation stops, often at its first step in the second functional, once it is predicted to gain under 4 meV more in the first or 8 meV in the second, and that gain is counted. One that runs out of steps may have up to 50 meV left. The size correction (after Kumagai and Oba) uses a static permittivity of 10.3 to 18.2 by axis.", "Only the nearest neighbours are listed, so longer bonds may be left out.", "The remaining notes are on the crystal's structure and ground state.", "The gap in r²SCAN+rVV10 is typically 20 to 30% too narrow, by our tests."], "caution": "Some of these results are doubtful; see the notes after them.", "structure": {"cell": {"a": 6.878, "b": 7.03, "c": 9.194, "beta": 109.24}, "sites": [["Ba", "2e", 0.2088, 0.25, 0.0415], ["Ba", "2e", 0.2956, 0.25, 0.5813], ["Si", "2e", 0.8007, 0.25, 0.2148], ["Se", "2e", 0.589, 0.25, 0.3595], ["Se", "2e", 0.6444, 0.25, 0.9534], ["Se", "4f", 0.0112, 0.5052, 0.277]], "relaxed_in": "r²SCAN+rVV10", "starting_structure": "a calculated one from the Materials Project"}, "values": {"host_band_gap_eV": 3.82, "stable_charges": null, "transition_levels": [{"charges": "+1/-1", "above_valence_band_eV": 2.29, "below_conduction_band_eV": 1.53}, {"charges": "-1/-3", "above_valence_band_eV": null, "below_conduction_band_eV": null}]}, "ground_state": {"method": "r²SCAN+rVV10", "program": "our DFT code", "energy_above_hull_meV_per_atom": 0, "magnetic_order": "none"}, "notes_on_the_results": {"notes": ["VASP then ran DD-RSH-CAM on five of the defect's structures and on the perfect cell, with the atoms held. Those are the states that were stable in r²SCAN or might become so, and the hybrid hasn't tested any other charge. The valence-band top is the perfect cell's highest level, moved by r²SCAN's step from its k-point to the true top, and the gap of 3.8 eV is DD-RSH-CAM's by our DFT code. DD-RSH-CAM's share of exact exchange falls from 100% at short range to 19% at long range, which is the inverse of the crystal's electronic permittivity, and is half way between at 0.4 Å.", "The study in r²SCAN has these doubts. At a charge of −3, but for the move of the conduction-band bottom to HSE06's, electrons are bound hardly more deeply than in the perfect crystal, if at all, and may lie on the host. So that charge isn't counted. Whether a charge more negative than −1 is stable isn't known, since that turns on an energy that this method can't give. The hybrid ran only on its structures, so a level beside a charge of −3 isn't settled here either.", "As the Fermi level rises through the gap, the defect's charge seems to go from +1 to −1, then −3. (+1/−1) lies 2.29 eV above the valence-band top and 1.53 eV below the conduction-band bottom. It takes more than one electron at once (negative U), and there the charge 0 lies 0.12 eV higher. (−1/−3) isn't settled, and came out 3.04 eV above the valence-band top and 0.78 eV below the conduction-band bottom. It takes more than one electron at once (negative U), and there the charge −2 lies 0.38 eV higher.", "Counting from the valence-band top, the study from r²SCAN+rVV10's energies, in HSE06's gap of 3.2 eV, has (+1/−1) at 1.76 eV; (−1/−3) at 2.64 eV. That puts (+1/−1) 1.49 eV and (−1/−3) 0.61 eV below HSE06's conduction-band bottom. Not all of that study's levels are settled.", "At a charge of +1, it has 4 Se at 2.20 Å, where Si had 4 Se at 2.26 to 2.29 Å. At a charge of −1, it has 4 Se at 2.27 to 2.67 Å, where Si had 4 Se at 2.26 to 2.29 Å, and lies 0.3 Å off the site. At a charge of −3, it has 2 Se at 2.29 Å, where Si had 4 Se at 2.26 to 2.29 Å (of which 2 Se are now 3.10 to 3.77 Å away), and lies 1.1 Å off the site, and 2 Se atoms have moved 0.9 to 1.0 Å away from the defect's site.", "The remaining notes are on the crystal's structure and ground state.", "Learned potentials relaxed some other structures of this formula and put them higher, and DFT didn't calculate them, so one may still be lower."]}, "run_times": {"this_property": ["Our DFT code, r²SCAN DFPT permittivity and Born charges with their ground state (14 atoms, 36 k-points, 96-point k-mesh for the density and further k-points of its own for the field's response): 99 s on 16 vCPUs (AMD EPYC).", "Our DFT code, RPA@r²SCAN dielectric matrix at one q-point with its ground state (14 atoms, 2 k-points, 1,751 empty bands, 150 eV screening cutoff): 60 s on 16 vCPUs (AMD EPYC).", "Our DFT code, DD-RSH-CAM single point (14 atoms, 24 k-points): 2.3 min on 16 vCPUs (AMD EPYC).", "Our DFT code, DD-RSH-CAM's screened stand-in single point with band energies (14 atoms, 24 k-points, bands at 1 k-point): 2.9 min on 16 vCPUs (AMD EPYC).", "Our DFT code, r²SCAN single point, 2 runs (14 atoms): 5 s (24 k-points) and 21 s (96 k-points) on 4 vCPUs.", "Our DFT code, r²SCAN single point with band energies, 4 runs (14 atoms): from 14 s (24 k-points, bands at 11 k-points) to 31 s (24 k-points, bands at 75 k-points) on 4 vCPUs, summing to 90 s.", "Our DFT code, HSE06 single point with band energies (14 atoms, 24 k-points, bands at 1 k-point): 2.8 min on 16 vCPUs (AMD EPYC).", "Our DFT code, r²SCAN DFPT Γ-point phonons, permittivity and Born charges with their ground state (14 atoms, 36 k-points, 96-point k-mesh for the density and further k-points of its own for the field's response): 2.9 min on 16 vCPUs (AMD EPYC).", "pydefect, finite-size charge corrections, 24 runs: 2 to 3 s each on 4 vCPUs (AMD EPYC), summing to 57 s.", "Its runs, timed or not, include those on the perfect crystal, and the semilocal search for the defect's structures."]}}